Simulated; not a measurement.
{"formula": "Ba2NiPtO6", "space_group": "P-3m1", "property": "band gap", "method": {"name": "HSE06, without phonons or spin–orbit coupling, but for the values that name the coupling", "program": "dft", "known_error": "In our tests on eight compounds of Cr, Fe, Co or Ni without moments, HSE06's gap was always wider than the measured one, by 0.5 to 2.3 eV, about as much as it lay above plain r²SCAN's."}, "notes": ["If this gap lies between the filled and the empty d levels of Ni, HSE06 may overstate it, since in pyrite it sets such levels over 1 eV farther apart than GW does (Zhang and Jiang, 2021, Front. Chem. 9, 747972).", "The change that spin–orbit coupling makes to the gap is from HSE06 made self-consistent with it."], "structure": {"cell": {"a": 5.672, "c": 5.134}, "sites": [["Ba", "2d", "1/3", "2/3", 0.2148], ["Ni", "1a", 0, 0, 0], ["Pt", "1b", 0, 0, 0.5], ["O", "6i", 0.1495, 0.8505, 0.7703]], "relaxed_in": "r²SCAN+U (U = 2.4 eV on Ni)", "starting_structure": "a calculated one from the Alexandria database"}, "values": {"band_gap_eV": 2.49, "gap_type": "indirect", "valence_top_at": "H", "conduction_bottom_at": "L", "least_direct_gap_eV": 2.53, "least_direct_gap_at": "L", "band_gap_with_spin_orbit_eV": 2.46, "gap_type_with_spin_orbit": "indirect, but nearly direct", "least_direct_gap_with_spin_orbit_eV": 2.49}, "ground_state": {"method": "r²SCAN+U", "program": "dft", "energy_above_hull_meV_per_atom": 14, "band_gap_eV": 1.33, "band_gap_with_spin_orbit_eV": 1.22, "magnetic_order": "none"}, "run_times": {"this_property": ["HSE06 single point with band energies (10 atoms, 150 k-points, bands at 5 k-points): 29 s on 16 vCPUs (AMD EPYC).", "r²SCAN single point, 2 runs (10 atoms): 8 s (80 k-points) and 13 s (384 k-points) on 4 vCPUs (AMD EPYC).", "r²SCAN single point with band energies, 3 runs (10 atoms, 80 k-points): from 8 s (bands at 11 k-points) to 19 s (bands at 74 k-points) on 4 vCPUs (AMD EPYC), summing to 36 s.", "r²SCAN+SOC single point with band energies (10 atoms, 48 k-points, with a search for the band edges over many further k-points): 7 s on 16 vCPUs (AMD EPYC).", "HSE06+SOC single point with band energies (10 atoms, 150 k-points, bands at 2 k-points): 4.0 min on 16 vCPUs (AMD EPYC).", "Together these used 78 vCPU-minutes."]}}